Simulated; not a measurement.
{"formula": "BaPbI4", "space_group": "C2/m", "property": "refractive index and optical absorption", "method": {"name": "r²SCAN with spin–orbit coupling, by independent particles, with the shift that would give HSE06's gap without the coupling, and without excitons, local fields or phonons", "program": "dft", "known_error": "In our tests it missed 15 measured gaps of compounds of Tl, Pb or Bi by 0.4 eV on average, mostly too low, and eight refractive indices were 4% too high."}, "notes": ["Each transition is smeared by 0.1 eV, which limits how well an onset is placed.", "Local fields would lower the index and the absorption most for light polarised perpendicular to its layers. In our tests on four layered semiconductors, that index less the one within the layers was 0.2 to 0.6 too high, so a large birefringence may be half the real one, and a small one many times too small or of the wrong sign.", "In our tests on five halides of Tl or Pb, HSE06's gap with the coupling was 0.4 to 1.0 eV narrower than the measured one.", "The remaining notes are on the crystal's structure and ground state.", "Without spin–orbit coupling, the gap in r²SCAN+rVV10 of a halide of Tl or Pb is typically about 10% too narrow.", "With spin–orbit coupling a gap in r²SCAN+rVV10 is usually too narrow, so it needn't be nearer the real one than the gap without."], "values": {"refractive_index_at_long_wavelengths": 2.18, "electronic_permittivity": 4.77, "refractive_index_at_589_nm": 2.36, "refractive_index_at_589_nm_by_polarisation": {"nearly perpendicular to the bc plane": 2.29, "at 8° from c": 2.35, "along b": 2.42}, "birefringence_at_long_wavelengths": 0.087, "birefringence_at_589_nm": 0.132, "abbe_number": 7.5, "onset_of_direct_absorption_at_1_per_μm_eV": 2.86, "onset_above_band_gap_eV": 0.09, "onset_of_direct_absorption_at_10_per_μm_eV": 3.17, "direct_absorption_at_589_nm_per_μm": 0, "efficiency_of_an_ideal_solar_cell_0.5_μm_thick_by_direct_absorption_percent": 6.0}, "structure": {"cell": {"a": 16.173, "b": 4.813, "c": 8.417, "beta": 121}, "sites": [["Ba", "2a", 0, 0, 0], ["Pb", "2d", 0, 0.5, 0.5], ["I", "4i", 0.1312, 0, 0.781], ["I", "4i", 0.367, 0, 0.6825]], "relaxed_in": "r²SCAN+rVV10", "starting_structure": "a calculated one, made by putting other elements into a structure from the Materials Project or the Crystallography Open Database and relaxing it with the learned potential PET-OMat"}, "ground_state": {"method": "r²SCAN+rVV10", "program": "dft", "energy_above_hull_meV_per_atom": 61, "magnetic_order": "none"}, "notes_on_the_results": {"notes": ["Every transition is moved up by 0.36 eV, which without the coupling would make the least direct gap 3.55 eV, as in HSE06. The coupling narrows r²SCAN's least direct gap by 0.69 eV, to 2.49 eV, which the shift makes 2.86 eV. It narrows r²SCAN's band gap by 0.59 eV, and the same change turns the 3.36 eV in HSE06 into 2.76 eV.", "The polarisations' onsets lie close together: their spread, from where one reaches 1 per μm to where all do, is 0.04 eV.", "Up to 10 eV, the mean ε₂, smoothed by 0.1 eV, has peaks of 5.5 at 3.8 eV and 6.2 at 5.1 eV.", "Sunlight (AM1.5G) offers 3.4 mA/cm² above the band gap of 2.76 eV, of which a film 500 nm thick on a mirror, with no reflection at its front, absorbs 2.6 by direct transitions. With only the radiative loss of a perfect absorber with that gap, a film's efficiency would be 6.0%.", "Without the coupling, by the same functional and shift, absorption would reach 1 per μm at 3.55 eV, which is 0.19 eV above its band gap of 3.36 eV; the spread between polarisations would be 0.34 eV; the index at 589 nm would be 2.25; the Abbe number would be 12.9; a film's efficiency would be 0.9%."]}, "run_times": {"this_property": ["r²SCAN single point, 2 runs (6 atoms): 7 s (45 k-points) and 11 s (135 k-points) on 4 vCPUs (AMD EPYC).", "r²SCAN single point with band energies, 3 runs (6 atoms, 45 k-points): from 8 s (bands at 15 k-points) to 18 s (bands at 87 k-points) on 4 vCPUs (AMD EPYC), summing to 35 s.", "HSE06 single point with band energies (6 atoms, 45 k-points, bands at 7 k-points): 26 s on 16 vCPUs (AMD EPYC).", "r²SCAN+SOC single point with band energies (6 atoms, 45 k-points, with a search for the band edges over many further k-points): 8 s on 16 vCPUs (AMD EPYC).", "r²SCAN+SOC single point with independent-particle optics (6 atoms, 48 k-points, 1,296-point k-mesh for the optics, 196 bands): 4.2 min on 16 vCPUs (AMD EPYC).", "r²SCAN single point with independent-particle optics (6 atoms, 48 k-points, 1,296-point k-mesh for the optics, 98 bands): 39 s on 16 vCPUs (AMD EPYC).", "r²SCAN single point with independent-particle optics (6 atoms, 60 k-points, 30-point k-mesh for the optics, 98 bands, k·p interpolation between the k-points): 38 s on 4 vCPUs (AMD EPYC).", "Together these used 93 vCPU-minutes."]}}